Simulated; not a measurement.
{"formula": "PbZnF6", "space_group": "R-3", "property": "phonon spectrum", "method": {"name": "harmonic phonons by finite displacements in r²SCAN", "program": "The DFT code for the forces and phonopy 4.13 for the interpolation, with our own scripts for the force constants and sums", "known_error": "In our tests of r²SCAN on insulators without moments, the highest optical frequency at Γ, without any longitudinal shift, was typically 1.3% from the measured one (91 crystals) and the entropy at 298 K 1.2% (62), with nine in ten within about 6 and 4%, but one soft polar mode was 30% too low."}, "notes": ["The force constants are from frozen waves at 4 distinct wavevectors, on a superlattice that is at least 10 Å across.", "The LO–TO splitting is from Born charges and ε∞ found by perturbation theory with r²SCAN.", "The optical frequencies at Γ are without the shift of the longitudinal modes.", "The sums over the modes are given whether or not the crystal survives to each temperature, and leave out anharmonicity and thermal expansion.", "An instability between the calculated wavevectors could be missed, as could a weak one to a uniform strain.", "The Debye temperature is that of a Debye spectrum with the same mean frequency, and can lie far from the usual one, which rests on the sound waves.", "The dispersion's lines are in the reciprocal axes of the conventional cell, and run from Γ up to the wave that doubles the primitive cell. A point with * is interpolated, which is least sure for the lowest branches, and can make a real mode imaginary. At ζ = 0 the longitudinal modes have their shift for that direction.", "Wavevectors q are in the reciprocal axes of the conventional cell.", "The vibrations are calculated without spin–orbit coupling, which can shift them with such heavy atoms.", "The remaining notes are on the crystal's structure and ground state.", "The gap of a halide in r²SCAN is typically 25 to 35% too narrow, by our tests."], "structure": {"cell": {"a": 5.173, "c": 14.321}, "sites": [["Pb", "3a", 0, 0, 0], ["Zn", "3b", 0, 0, 0.5], ["F", "18f", 0.0073, 0.3621, 0.2488]], "relaxed_in": "r²SCAN", "starting_structure": "a measured one from the Crystallography Open Database"}, "values": {"has_imaginary_modes": false, "highest_frequency_cm-1": 567, "optical_frequencies_at_gamma_cm-1": [119, 119, 124, 124, 146, 146, 147, 161, 222, 230, 247, 247, 274, 274, 288, 391, 391, 488, 494, 494, 545], "highest_longitudinal_frequency_at_gamma_cm-1": 561, "frequencies_at_zone_boundary_cm-1": {"q = (0, 1/2, 1)": [43, 45, 59, 119, 121, 125, 128, 142, 148, 162, 188, 202, 204, 232, 258, 282, 297, 319, 393, 488, 492, 494, 507, 532], "q = (1/2, 0, 1/2)": [64, 75, 91, 98, 103, 118, 119, 138, 162, 179, 193, 199, 219, 250, 258, 266, 278, 305, 434, 442, 459, 460, 538, 559], "q = (0, 0, 3/2)": [71, 71, 96, 97, 97, 134, 139, 139, 158, 158, 203, 205, 233, 233, 259, 274, 274, 291, 440, 440, 460, 460, 539, 567]}, "dispersion_cm-1": {"(ζ, 0, 0)": {"ζ = 0": [0, 0, 0, 119, 124, 124, 132, 146, 147, 161, 166, 222, 230, 247, 247, 274, 288, 314, 391, 391, 488, 494, 544, 554], "ζ = 3/8*": [50, 58, 76, 107, 116, 118, 125, 135, 155, 176, 181, 211, 217, 243, 256, 270, 284, 311, 410, 433, 471, 483, 536, 554], "ζ = 3/4*": [36, 70, 88, 103, 106, 128, 133, 139, 161, 166, 181, 204, 230, 243, 255, 272, 290, 296, 420, 441, 460, 488, 533, 555], "ζ = 9/8*": [51, 57, 82, 105, 109, 129, 135, 143, 155, 160, 193, 211, 231, 244, 248, 275, 282, 295, 410, 437, 472, 482, 537, 561], "ζ = 3/2": [43, 45, 59, 119, 121, 125, 128, 142, 148, 162, 188, 202, 204, 232, 258, 282, 297, 319, 393, 488, 492, 494, 507, 532]}, "(ζ, ζ, 0)": {"ζ = 0": [0, 0, 0, 119, 124, 124, 132, 146, 147, 161, 166, 222, 230, 247, 247, 274, 288, 314, 391, 391, 488, 494, 544, 554], "ζ = 1/6*": [29, 56, 62, 108, 114, 126, 130, 136, 157, 166, 174, 218, 230, 235, 250, 274, 284, 313, 403, 418, 473, 492, 538, 554], "ζ = 1/4*": [42, 71, 83, 102, 109, 119, 129, 131, 157, 179, 184, 205, 229, 231, 246, 281, 285, 309, 420, 437, 460, 492, 533, 552], "ζ = 1/3*": [51, 66, 76, 103, 115, 122, 123, 134, 160, 181, 184, 194, 224, 234, 243, 281, 298, 306, 422, 443, 471, 492, 527, 546], "ζ = 1/2": [43, 45, 59, 119, 121, 125, 128, 142, 148, 162, 188, 202, 204, 232, 258, 282, 297, 319, 393, 488, 492, 494, 507, 532]}, "(0, 0, ζ)": {"ζ = 0": [0, 0, 0, 119, 119, 124, 124, 146, 146, 159, 214, 222, 230, 247, 247, 274, 274, 295, 391, 391, 494, 494, 544, 561], "ζ = 3/8*": [23, 23, 32, 117, 117, 124, 124, 149, 149, 156, 206, 225, 233, 245, 245, 274, 274, 295, 396, 396, 491, 491, 544, 562], "ζ = 3/4*": [44, 44, 61, 111, 111, 128, 128, 149, 155, 155, 200, 220, 240, 240, 245, 274, 274, 294, 409, 409, 483, 483, 542, 564], "ζ = 9/8*": [62, 62, 85, 103, 103, 135, 135, 140, 158, 158, 200, 212, 235, 235, 255, 274, 274, 292, 427, 427, 470, 470, 540, 566], "ζ = 3/2": [71, 71, 96, 97, 97, 134, 139, 139, 158, 158, 203, 205, 233, 233, 259, 274, 274, 291, 440, 440, 460, 460, 539, 567]}}, "density_of_states": {"bin_width_cm-1": 40, "percent_of_modes": [2, 10, 11, 14, 11, 9, 9, 9, 0, 1, 5, 6, 5, 8, 0]}, "mean_frequency_cm-1": 249, "mean_frequency_by_element_cm-1": {"Pb": 139, "Zn": 189, "F": 278}, "debye_temperature_of_the_mean_frequency_K": 478, "widest_gap_cm-1": 72, "branch_groups": [{"branches": 18, "range_cm-1": [0, 319], "kinetic_energy_percent": {"F": 69, "Zn": 16, "Pb": 15}}, {"branches": 4, "range_cm-1": [391, 494], "kinetic_energy_percent": {"F": 94}}, {"branches": 2, "range_cm-1": [507, 567], "kinetic_energy_percent": {"F": 95}}], "zero_point_energy_meV_per_atom": 46.4, "vibrational_free_energy_meV_per_atom": {"50 K": 46, "100 K": 43, "200 K": 28, "298 K": 4, "600 K": -110, "1000 K": -319}, "vibrational_entropy_J_per_K_mol_atoms": {"50 K": 2.9, "100 K": 8.8, "200 K": 19.5, "298 K": 27.6, "600 K": 43.6, "1000 K": 56.1}, "isochoric_heat_capacity_J_per_K_mol_atoms": {"50 K": 5.4, "100 K": 11.9, "200 K": 18.7, "298 K": 21.5, "600 K": 24.0, "1000 K": 24.6}, "isochoric_specific_heat_at_298_K_J_per_g_K": 0.446, "mean_on_site_force_constant_N_per_m": {"Pb": 454, "Zn": 172, "F": 112}, "rms_displacement_along_one_axis_at_298_K_Å": {"Pb": 0.098, "Zn": 0.106, "F": 0.133}, "rms_displacement_along_one_axis_at_0_K_Å": {"Pb": 0.033, "Zn": 0.044, "F": 0.068}, "rms_displacement_by_axis_at_298_K_Å": {"Pb": {"c": 0.09, "perpendicular to c": 0.101}, "Zn": {"c": 0.098, "perpendicular to c": 0.109}, "F": {"c": 0.135, "perpendicular to c": 0.132}}}, "ground_state": {"method": "r²SCAN", "program": "dft", "energy_above_hull_meV_per_atom": 0, "magnetic_order": "none"}, "notes_on_the_results": {"notes": ["The zone's boundary is listed only where a wave doubles the cell. The softest mode there has 62% of its kinetic energy on Pb, 19% on Zn and 19% on F."]}, "run_times": {"this_property": ["r²SCAN single point, 11 runs (8 atoms, 200 k-points): 9 to 18 s each on 4 vCPUs (AMD EPYC), summing to 2.7 min.", "r²SCAN single point, 32 runs (16 atoms, 100 k-points): 7 to 11 s each on 16 vCPUs (AMD EPYC), summing to 4.8 min.", "r²SCAN DFPT permittivity and Born charges with their ground state (8 atoms, 162 k-points, further k-points of its own for the field's response): 11 s on 16 vCPUs (AMD EPYC).", "phonopy, phonon spectrum and thermal properties from given force constants (8 atoms): 3 s on 4 vCPUs (AMD EPYC).", "phonopy, phonon density of states from given force constants (8 atoms): 3 s on 4 vCPUs (AMD EPYC).", "phonopy, phonon dispersion from given force constants (8 atoms): 1 s on 4 vCPUs (AMD EPYC).", "Together these used 91 vCPU-minutes."]}}